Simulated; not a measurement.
{"formula": "SrZrTeO6", "space_group": "P-31c", "property": "Seebeck coefficient against doping and temperature", "of": {"carriers": "holes"}, "method": {"name": "Boltzmann equation at a constant relaxation time, on r²SCAN's bands with spin–orbit coupling", "program": "The DFT code and BoltzTraP2 26.3.1", "known_error": "In our only tests with gaps over 1 eV in r²SCAN, on three oxides and TiCoSb, whose gaps reach 2.2 eV, it fell short of all 14 measured coefficients, typically by a third. Our checks add no k-points between the lines that a note describes, so a value can occasionally be off by several times what they show, above all where many bands cross near an edge, as in a supercell."}, "notes": ["Each mass is that of one parabolic band with as many holes and the same conductivity or Seebeck coefficient.", "The values without an axis are for grains of all orientations side by side.", "While one sign of carrier conducts, the coefficient depends on how the relaxation time changes with energy, and not on its length. The second set of values has scattering in proportion to the density of states, which in doped crystals missed measurements by more, nearly always falling short, and sometimes had the wrong sign.", "Doping only moves the Fermi level in the static crystal's bands, which is crude at 10²¹ per cm³. Phonon drag and polarons are left out, and whether the crystal can be so doped or so heated isn't calculated.", "The remaining notes are on the crystal's structure and ground state.", "The gap in r²SCAN is typically 20 to 30% too narrow, by our tests."], "caution": "Some of these results are doubtful; see the notes after them.", "structure": {"cell": {"a": 5.418, "c": 10.512}, "sites": [["Sr", "2b", 0, 0, 0], ["Zr", "2c", "1/3", "2/3", 0.25], ["Te", "2d", "2/3", "1/3", 0.25], ["O", "12i", 0.0242, 0.3891, 0.6465]], "relaxed_in": "r²SCAN", "starting_structure": "a calculated one from the Alexandria database"}, "values": {"net_doping_per_cm3": [1e+18, 1e+19, 1e+20, 1e+21], "seebeck_coefficient_microvolt_per_K": {"300 K": [722, 524, 327, 144], "600 K": [803, 604, 406, 212], "900 K": [849, 651, 453, 257]}, "seebeck_coefficient_with_scattering_by_density_of_states_microvolt_per_K": {"300 K": [660, 462, 265, 82], "600 K": [757, 559, 361, 170], "900 K": [817, 619, 421, 228]}, "seebeck_coefficient_by_axis_microvolt_per_K": {"a": {"300 K": [721, 523, 326, 141], "600 K": [800, 602, 403, 208], "900 K": [849, 650, 452, 256]}, "c": {"300 K": [725, 527, 331, null], "600 K": [null, null, null, null], "900 K": [null, null, null, null]}}, "conductivity_over_relaxation_time_1e18_per_ohm_m_s": {"300 K": [0.0061, 0.061, 0.6, 4.9], "600 K": [0.0034, 0.034, 0.34, 3.0], "900 K": [0.0024, 0.024, 0.24, 2.3]}, "conductivity_over_relaxation_time_by_axis_1e18_per_ohm_m_s": {"a": {"300 K": [0.007, 0.07, 0.68, 5.6], "600 K": [0.0038, 0.038, 0.38, 3.4], "900 K": [0.0027, 0.027, 0.27, 2.5]}, "c": {"300 K": [0.0044, 0.044, 0.43, null], "600 K": [null, null, null, null], "900 K": [null, null, null, null]}}, "fermi_level_below_the_valence_band_top_eV": {"300 K": [-0.16, -0.1, -0.04, 0.03], "600 K": [-0.39, -0.27, -0.15, -0.02], "900 K": [-0.63, -0.45, -0.27, -0.09]}, "conductivity_mass_in_electron_masses": {"300 K": [4.6, 4.6, 4.7, 5.7], "600 K": [8.3, 8.3, 8.4, 9.3], "900 K": [12, 12, 12, 12]}, "seebeck_mass_in_electron_masses": {"300 K": [5.9, 5.9, 5.9, 5.8], "600 K": [5.5, 5.5, 5.5, 5.3], "900 K": [5.2, 5.2, 5.2, 5.1]}, "highest_power_factor_over_relaxation_time_1e10_W_per_m_K2_s": {"300 K": 11, "600 K": 14, "900 K": 15}, "doping_at_that_power_factor_per_cm3": {"300 K": 6e+20, "600 K": 1e+21, "900 K": 1e+21}, "seebeck_coefficient_at_that_power_factor_microvolt_per_K": {"300 K": 178, "600 K": 212, "900 K": 257}, "gap_of_these_bands_eV": 3.68}, "ground_state": {"method": "r²SCAN", "program": "dft", "energy_above_hull_meV_per_atom": 21, "magnetic_order": "none"}, "notes_on_the_results": {"notes": ["The bands have a gap of 3.68 eV, against a gap of 3.68 eV without spin–orbit coupling.", "Within 0.3 eV of their top, the valence bands have maxima at M (3 valleys), at L (3 valleys, 0.08 eV lower), at Γ (one valley, 0.13 eV lower), at Γ (one valley, 0.17 eV lower) and further off at other points. Valleys with a barrier of under 15 meV between them count as one. Where two bands cross, the interpolation can make the crossing look like a valley.", "The sums count the calculated bands' states within 1.2 eV of the band edges, with BoltzTraP2's limit on the Fermi function's argument (fd._FD_XMAX) set to 60. For the second set, our script finds the mean squared velocity at each energy in bins of 0.005 meV, on up to eight randomly shifted k-meshes.", "BoltzTraP2 interpolated the bands from 109 k-points that symmetry leaves distinct, and misses further points near the edges by about 2 meV. The crystal's lattice planes lie up to 10.5 Å apart, so each k-point near a band edge was put on a line of 16 across the zone, at right angles to those planes. As a check, the sums were repeated with lines of half as many, and with a Fourier series that is smoother from one line to the next, each time with other random shifts. That changes the given tables of Seebeck coefficients and conductivities by 5% or less, with a coefficient's size taken as at least 86 μV/K and at most 500. Any that it changes by over 5%, or doesn't give, is null, as is an axis's coefficient wherever its conductivity is. So is any mass or power factor that rests on one, or itself changes by over 10%, or whose best doping isn't settled.", "The highest power factor is sought among the dopings of 10¹⁷ to 10²¹ per cm³ that give the coefficient the carriers' own sign, and leave the Fermi level within 0.5 eV of the gap. At 600 and 900 K it is still rising at one of those limits."]}, "run_times": {"this_property": ["r²SCAN+SOC single point with band energies, 2 runs (18 atoms, 48 k-points): 17 s (bands at 28 k-points) and 24 s (bands at 47 k-points) on 16 vCPUs (AMD EPYC).", "r²SCAN+SOC single point with band energies (18 atoms, 48 k-points, bands at 80 k-points): 33 s on 16 vCPUs (Intel Xeon).", "BoltzTraP2, band interpolation and Boltzmann transport, 3 runs (18 atoms, 18 bands): from 20 s (57 irreducible k-points) to 27 s (109 irreducible k-points) on 4 vCPUs (AMD EPYC), summing to 72 s.", "BoltzTraP2, band interpolation and search for valleys (18 atoms, 18 bands, 35 irreducible k-points): 2 s on 4 vCPUs (AMD EPYC).", "Together these used 25 vCPU-minutes."]}}